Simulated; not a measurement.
{"material": "amorphous B₆₅Si₂₄Al₁₁ oxide", "family": "silicate glasses and oxynitrides", "design": {"base": "B", "second": "Al", "second_percent": 11, "third": "Si", "third_percent": 24, "fourth": null, "fourth_percent": 0, "nitrogen": 0}, "nominal_atomic_percent": {"Al": 4.2, "B": 24.81, "O": 61.83, "Si": 9.16}, "method": "One cell of this glass, which learned potentials quenched from the melt and DFT then relaxed. One cell's values scatter about the glass's. Springs kept the hot anions from pairing. So fast a quench leaves more disorder than a real glass has, and the composition may really crystallise or unmix. VASP then calculated the cells in r²SCAN+rVV10 at one k-point, without spin. A cell counts as relaxed if no force is over 0.15 eV/Å. A learned potential proposes how the ions follow a strain or a field, and directions in which it slides are pinned. That can leave one cell's modulus a fifth too high. The moduli are Voigt's averages, an upper bound. Neighbours are counted within 1.32 times the cation's usual distance to its three nearest anions, and their means are over the cations. The mean bond length averages each kind of bond's median. The formation energy is from the elements' crystals and molecules, whose runs had their own cutoff and k-meshes, with no correction. The electrons' responses are plain r²SCAN's. The spectrum is of independent electrons on a finer mesh, with the empty bands raised by HSE06's shift. Tauc's line is fitted where α is 30,000 to 200,000 per cm, and no gap is given where it ends well below the cells' lowest transitions. The index is at 633 nm, from ε∞ in a finite field, with that spectrum's dispersion.", "check_against_measurements": {"summary": "Against measurements on dense films and bulk glasses of oxides and oxynitrides, this method's mean error, and its root-mean-square error in a change, were: density 1% low and 5% (45 cases); Young's modulus 18% low and 21% (29 cases); index 1% high and 3% (34 cases); dielectric constant κ 3% low and 37% (76 cases); Tauc gap 13% low and 23% (31 cases, and 1 with no value). Over amorphous materials of all sorts, they were 1% high and 2% for 50 bond lengths, and 1% high and 13% for 53 coordination numbers. No formation energy or thermal conductivity was compared.", "properties": {"density": {"bar": "met", "least_change_taken_as_resolved": "12%"}, "Young's modulus": {"bar": "missed, with an error in a change of 21% (23% among films), against a bar of 11% and 64% for predicting no change", "least_change_taken_as_resolved": "26%"}, "refractive index": {"bar": "missed, with an error in a change of 4.1% among films, against a bar of 3.5% and 19% for predicting no change", "least_change_taken_as_resolved": "7%"}, "dielectric constant κ": {"bar": "missed, with an error in a change of 37% (45% among films), against a bar of 15% and 90% for predicting no change", "least_change_taken_as_resolved": "57%"}, "Tauc gap": {"bar": "missed, with an error in a change of 23%, against a bar of 9% and 39% for predicting no change", "least_change_taken_as_resolved": "26%"}, "mean bond length": {"bar": "missed, with an error in a change of 2.7% among films, against a bar of 2% and 22% for predicting no change", "least_change_taken_as_resolved": "4%"}, "mean coordination number": {"bar": "missed, with an error in a change of 13% (15% among films), against a bar of 10% and 69% for predicting no change", "least_change_taken_as_resolved": "17%"}}}, "atoms_in_the_cell": {"Al": 4, "B": 24, "O": 60, "Si": 9}, "density_g_per_cm3": 2.107, "youngs_modulus_gpa": 40.496, "mean_coordination": 3.405, "mean_bond_length_angstrom": 1.489, "formation_energy_ev_per_atom": -2.693, "static_dielectric_constant": 3.976, "refractive_index": 1.495, "tauc_gap_ev": 7.555, "bulk_modulus_gpa": 26.722, "shear_modulus_gpa": 16.232, "electronic_dielectric_constant": 2.209, "hse06_gap_between_levels_at_gamma_ev": 6.859, "failures": [], "structure_from_the_learned_potential": {"cubic_cell_side_angstrom": 10.741, "positions_angstrom": {"Al": [[8.743, 7.137, 2.074], [5.052, 2.77, 1.988], [1.23, 1.251, 4.042], [0.324, 3.812, 0.206]], "B": [[9.5, 1.33, 0.112], [10.189, 8.423, 0.215], [10.201, 4.507, 6.438], [9.148, 8.849, 4.969], [7.891, 1.711, 1.821], [8.794, 10.12, 9.818], [2.151, 2.397, 8.847], [5.452, 10.057, 4.372], [4.754, 9.466, 0.002], [0.279, 3.713, 3.082], [6.748, 0.782, 6.081], [7.402, 3.586, 3.205], [9.771, 5.626, 4.136], [4.944, 6.602, 7.235], [2.34, 2.883, 2.144], [2.67, 6.763, 8.008], [7.465, 9.28, 3.118], [3.192, 0.514, 2.268], [0.74, 9.144, 4.174], [9.019, 8.27, 7.34], [4.69, 7.271, 1.259], [5.734, 0.225, 1.934], [7.082, 7.066, 8.345], [7.074, 0.741, 8.706]], "O": [[7.957, 4.035, 4.383], [3.982, 7.499, 2.437], [4.293, 9.373, 4.301], [0.278, 4.729, 7.506], [10.168, 5.425, 5.443], [6.253, 10.152, 3.169], [2.146, 1.466, 2.341], [3.799, 0.524, 7.335], [9.0, 8.959, 10.459], [5.02, 3.423, 8.561], [6.679, 0.894, 7.421], [5.905, 10.615, 5.491], [6.119, 3.761, 2.923], [4.466, 0.968, 2.421], [4.52, 8.152, 0.218], [6.186, 7.159, 7.311], [0.328, 2.721, 3.957], [8.415, 9.568, 4.036], [6.755, 4.213, 10.435], [5.431, 6.153, 1.078], [1.522, 3.414, 9.556], [10.472, 8.552, 4.864], [0.289, 5.353, 10.145], [8.397, 7.407, 8.189], [1.824, 9.889, 8.316], [2.548, 1.304, 9.526], [2.619, 5.515, 8.566], [4.225, 10.025, 9.614], [6.549, 1.406, 1.889], [6.864, 1.747, 9.597], [2.271, 2.592, 7.506], [1.879, 8.377, 3.924], [8.481, 8.547, 6.119], [1.46, 7.383, 7.921], [1.101, 3.547, 1.844], [6.637, 6.625, 9.546], [7.438, 8.332, 2.227], [3.45, 3.494, 2.334], [6.884, 3.797, 6.78], [8.087, 5.942, 1.021], [5.556, 10.21, 0.815], [10.199, 7.831, 1.404], [10.151, 8.933, 7.747], [4.757, 5.341, 6.745], [0.629, 10.441, 3.834], [4.801, 2.629, 0.278], [3.828, 7.329, 7.577], [0.573, 8.507, 10.157], [8.294, 2.853, 2.414], [7.549, 1.644, 5.374], [4.507, 2.792, 6.086], [9.719, 0.428, 9.852], [9.417, 3.372, 6.453], [2.914, 9.957, 2.132], [8.716, 0.866, 1.163], [8.991, 6.618, 3.734], [7.652, 10.298, 9.081], [9.94, 2.585, 0.08], [2.519, 1.37, 5.145], [10.422, 4.893, 3.113]], "Si": [[7.968, 3.189, 5.755], [3.263, 8.731, 3.188], [0.776, 8.699, 8.571], [1.126, 4.933, 8.832], [5.847, 2.999, 9.89], [5.296, 3.853, 7.031], [3.279, 1.796, 6.466], [3.127, 10.736, 8.705], [6.765, 5.763, 0.172]]}}, "structure_relaxed_by_dft": {"cubic_cell_side_angstrom": 10.758, "positions_angstrom": {"Al": [[8.744, 7.138, 2.073], [5.057, 2.781, 2.0], [1.23, 1.248, 4.047], [0.339, 3.82, 0.207]], "B": [[9.523, 1.335, 0.11], [10.205, 8.423, 0.231], [10.208, 4.521, 6.45], [9.163, 8.846, 4.971], [7.911, 1.738, 1.822], [8.798, 10.128, 9.848], [2.161, 2.404, 8.861], [5.451, 10.091, 4.364], [4.793, 9.494, 10.753], [0.273, 3.719, 3.085], [6.759, 0.791, 6.081], [7.413, 3.617, 3.2], [9.776, 5.641, 4.145], [4.954, 6.615, 7.258], [2.345, 2.89, 2.157], [2.668, 6.786, 8.015], [7.475, 9.282, 3.111], [3.205, 0.517, 2.271], [0.749, 9.139, 4.167], [9.036, 8.294, 7.364], [4.718, 7.279, 1.249], [5.752, 0.239, 1.936], [7.102, 7.069, 8.366], [7.072, 0.722, 8.722]], "O": [[7.967, 4.048, 4.39], [4.006, 7.519, 2.422], [4.29, 9.407, 4.285], [0.281, 4.741, 7.511], [10.16, 5.441, 5.456], [6.262, 10.16, 3.164], [2.151, 1.466, 2.353], [3.795, 0.527, 7.346], [9.017, 8.974, 10.499], [5.018, 3.422, 8.58], [6.725, 0.862, 7.422], [5.887, 10.671, 5.479], [6.126, 3.784, 2.917], [4.482, 0.972, 2.438], [4.584, 8.176, 0.215], [6.198, 7.172, 7.339], [0.326, 2.713, 3.944], [8.415, 9.559, 4.043], [6.755, 4.193, 10.463], [5.445, 6.148, 1.069], [1.529, 3.424, 9.569], [10.486, 8.541, 4.842], [0.279, 5.356, 10.154], [8.417, 7.429, 8.215], [1.822, 9.919, 8.362], [2.568, 1.316, 9.545], [2.608, 5.531, 8.571], [4.24, 10.048, 9.628], [6.57, 1.422, 1.909], [6.839, 1.731, 9.606], [2.282, 2.604, 7.519], [1.885, 8.374, 3.896], [8.509, 8.559, 6.135], [1.46, 7.415, 7.936], [1.111, 3.561, 1.842], [6.666, 6.593, 9.556], [7.447, 8.342, 2.211], [3.457, 3.493, 2.367], [6.887, 3.795, 6.793], [8.101, 5.929, 1.029], [5.579, 10.261, 0.803], [10.21, 7.83, 1.424], [10.164, 8.967, 7.776], [4.766, 5.35, 6.773], [0.649, 10.447, 3.855], [4.791, 2.625, 0.293], [3.835, 7.345, 7.596], [0.568, 8.506, 10.179], [8.31, 2.894, 2.397], [7.562, 1.658, 5.377], [4.519, 2.79, 6.103], [9.719, 0.425, 9.869], [9.421, 3.387, 6.468], [2.933, 9.976, 2.117], [8.735, 0.882, 1.17], [8.979, 6.62, 3.733], [7.648, 10.299, 9.123], [9.978, 2.586, 0.075], [2.525, 1.383, 5.145], [10.434, 4.901, 3.127]], "Si": [[7.975, 3.203, 5.763], [3.274, 8.742, 3.172], [0.776, 8.724, 8.595], [1.119, 4.939, 8.841], [5.836, 2.989, 9.914], [5.299, 3.858, 7.052], [3.281, 1.8, 6.475], [3.137, 10.757, 8.728], [6.779, 5.746, 0.175]]}}, "run_times": ["melt and quench on the learned potential PET-MAD-S 1.6 (with VASP's single points, to correct its pressure), 6 runs (97 to 102 atoms): 4,112 to 6,960 s each on 4 vCPUs (AMD EPYC, Intel Xeon).", "r²SCAN+rVV10 relaxation in VASP, 6 runs (97 to 102 atoms): 311 to 731 s each on 16 vCPUs (AMD EPYC, Intel Xeon).", "r²SCAN response to a field in VASP, 4 runs (97 atoms): 1,112 to 1,665 s each on 16 vCPUs (AMD EPYC, Intel Xeon).", "r²SCAN response to a field in VASP (again, by damped steps, as the Born charges had missed their sum rule), 4 runs (97 atoms): 1,707 to 2,122 s each on 16 vCPUs (AMD EPYC).", "r²SCAN+rVV10 force constants in VASP, 4 runs (97 atoms): 498 to 729 s each on 16 vCPUs (AMD EPYC, Intel Xeon).", "r²SCAN+rVV10 elastic constants in VASP, 5 runs (97 atoms): 807 to 1,381 s each on 16 vCPUs (AMD EPYC, Intel Xeon).", "HSE06 levels in VASP, 4 runs (97 atoms): 94 to 146 s each on 16 vCPUs (AMD EPYC, Intel Xeon).", "r²SCAN optical spectrum in VASP, 4 runs (97 atoms): 239 to 523 s each on 16 vCPUs (AMD EPYC, Intel Xeon).", "r²SCAN+rVV10 elastic constants in VASP, with no result: 906 s on 16 vCPUs (AMD EPYC)."]}